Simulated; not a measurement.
{"formula": "Cs2NaScH6", "space_group": "Fm-3m", "property": "relaxed structure and formation energy", "method": {"name": "r²SCAN", "program": "dft", "known_error": "On compounds other than oxides and halides in our tests, it missed measured formation enthalpies by 0.06 eV per atom and volumes by 1.6% on average. Its competing phases and elements may have used any of our builds. Put on one zero, their energies agreed within 0.13 meV per atom in nine of ten, but about one magnetic run in fifty ended in another state."}, "notes": ["A learned potential took the relaxation's first steps, and DFT finished it. No distortion of lower symmetry was looked for, except any that an order of spins or orbitals brings, so the crystal may be unstable against one.", "The hull is built from a list of measured and predicted phases of these elements, in the same method. Most of those were relaxed by a learned potential and then loosely by DFT, which in a few left the potential's cell as it was.", "In our tests the cohesive energies of 22 transition metals missed by 0.4 eV per atom on average, and a compound carries its elements' errors in proportion.", "The formation energy leaves out zero-point energy, which matters with so much hydrogen.", "The formation energy is relative to bcc Cs, bcc Na, hcp Sc (ferromagnetic in r²SCAN, unlike the real metal; the moments lower that metal by about 40 meV per Sc atom) and H₂ molecules.", "Our list of phases has no other structure of this formula, so none was compared.", "The gap in r²SCAN is typically 20 to 30% too narrow, by our tests."], "structure": {"cell": {"a": 9.003}, "sites": [["Cs", "8c", 0.25, 0.25, 0.25], ["Na", "4a", 0, 0, 0], ["Sc", "4b", 0.5, 0.5, 0.5], ["H", "24e", 0.2756, 0, 0]], "relaxed_in": "r²SCAN", "before_relaxation": {"source": "a calculated one from the Open Quantum Materials Database", "space_group": "Fm-3m", "cell": {"a": 8.833}, "sites": [["Cs", "8c", 0.25, 0.25, 0.25], ["Na", "4a", 0, 0, 0], ["Sc", "4b", 0.5, 0.5, 0.5], ["H", "24e", 0.2721, 0, 0]]}}, "values": {"formation_energy_eV_per_atom": -0.382, "energy_above_hull_meV_per_atom": 21, "cohesive_energy_eV_per_atom": 2.43, "band_gap_eV": 3.33, "gap_is_direct": true, "least_direct_gap_eV": 3.33, "density_g_per_cm3": 3.09, "volume_Å3_per_atom": 18.24, "magnetic_order": "none", "dimensions_of_bonding": 3, "is_polar": false, "nearest_neighbours_Å": {"Sc–H": 2.02, "Na–H": 2.48, "Cs–H": 3.19}, "neighbours": {"Cs": "12 H at 3.19 Å [CsH₁₂ cuboctahedron]", "Na": "6 H at 2.48 Å [NaH₆ octahedron]", "Sc": "6 H at 2.02 Å [ScH₆ octahedron]", "H": "1 Sc at 2.02 Å, 1 Na at 2.48 Å and 4 Cs at 3.19 Å"}, "shortest_distances_of_other_pairs_Å": {"Cs–Na": 3.9, "Cs–Sc": 3.9}, "lowest_mixture_of_other_formulas": [{"formula": "CsH", "space_group": "Fm-3m", "share_of_atoms": 0.4, "formation_energy_eV_per_atom": -0.26, "structure_is_from": "the Materials Project"}, {"formula": "ScH3", "space_group": "P6_3cm", "share_of_atoms": 0.4, "formation_energy_eV_per_atom": -0.602, "structure_is_by_analogy": true}, {"formula": "NaH", "space_group": "Fm-3m", "share_of_atoms": 0.2, "formation_energy_eV_per_atom": -0.288, "structure_is_from": "the Materials Project"}], "energy_above_that_mixture_meV_per_atom": 21}, "notes_on_the_results": {"notes": ["Through its 6 H, Na shares corners with 6 Sc. Through its 6 H, Sc shares corners with 6 Na. That count leaves out Cs.", "No moments survive from a start with parallel spins.", "The band gap is direct, at X. The valence bands are as high at a point near k = (1, 0.14, 0.14), to within 0.01 eV. Here k is in the reciprocal axes of the conventional cell."]}, "run_times": {"relaxation_and_ground_state": ["The learned potential PET-MAD, first guess at the structure, which DFT may not use (10 atoms): 9 s on 4 vCPUs (Intel Xeon).", "r²SCAN single point, 2 runs (10 atoms): 7 s (4×4×4 k-mesh, spin-polarised) and 8 s (6×6×6 k-mesh) on 4 vCPUs (Intel Xeon).", "r²SCAN relaxation (10 atoms, 4×4×4 k-mesh, 5 steps): 5 s on 4 vCPUs (AMD EPYC).", "r²SCAN single point with band energies, 3 runs (10 atoms, 4×4×4 k-mesh): from 3 s (bands at 6 k-points) to 10 s (bands at 17 k-points) on 4 vCPUs, summing to 17 s.", "Together these used 3.1 vCPU-minutes."]}}